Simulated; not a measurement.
{"formula": "RbNaAgSb", "space_group": "P2_1/m", "property": "Mössbauer parameters", "of": {"nucleus": "121Sb"}, "method": {"name": "r²SCAN+rVV10", "program": "dft", "known_error": "In our tests its isomer shifts missed 16 measured ones by 0.5 mm/s on average, and its quadrupole couplings missed 83 measured ones of various elements, three of them Sb's, by 10% in the median."}, "notes": ["The parameters are for atoms at rest. Velocities are for the γ ray of 37.13 keV. The coupling is eQVzz, for the ground level's tabulated quadrupole moment Q of −543 mb (Stone, IAEA, INDC(NDS)-0833, 2021).", "The isomer shift is against InSb, from the density at the nucleus by a straight line that is fitted to the measured shifts of 16 sites. In our tests that line put InSb itself at +0.47 mm/s, and not at zero. How well it ranks similar crystals hasn't been tested.", "Spin–orbit coupling is left out, which can move the gradients at and beside Sb. In our tests it moved some heavy elements' by next to nothing, and Bi's in Bi₂Se₃ by over half.", "Where the asymmetry is near 1, the signs and Vzz's axis say little.", "The remaining notes are on the crystal's structure and ground state.", "Without spin–orbit coupling, a narrow gap in r²SCAN+rVV10 of a compound of Sb, Te, Hg or Tl can be too wide as well as too narrow."], "values": {"sites": {"Sb": {"isomer_shift_mm_per_s": 1.08, "quadrupole_coupling_mm_per_s": -3.47, "Vzz_1e21_V_per_m2": 7.92, "asymmetry": 0.96, "Vzz_axis": "at 34° to its shortest bond (to Ag)"}}}, "structure": {"cell": {"a": 5.871, "b": 5.812, "c": 7.546, "beta": 105.87}, "sites": [["Rb", "2e", 0.4198, 0.25, 0.8144], ["Na", "2e", 0.7923, 0.25, 0.5055], ["Ag", "2a", 0, 0, 0], ["Sb", "2e", 0.2121, 0.25, 0.3005]], "relaxed_in": "r²SCAN+rVV10", "starting_structure": "a calculated one from the Open Quantum Materials Database"}, "ground_state": {"method": "r²SCAN+rVV10", "program": "dft", "energy_above_hull_meV_per_atom": 7, "magnetic_order": "none"}, "notes_on_the_results": {"notes": ["By Löwdin's projections, Sb's valence shell holds 1.74 s and 4.53 p electrons, of which the p orbital along the axis of Vzz holds 1.41 electrons, and the two across it 1.56 each on average. These counts move charge from anions to cations, so they compare only between sites with like neighbours, and to about 0.03 electron. In our tests an imbalance of under 0.2 electron followed the gradient poorly. In a few test crystals an s electron was worth about −19 mm/s of shift, and a p electron +1."]}, "run_times": {"this_property": ["r²SCAN+rVV10 single point with electric field gradients (8 atoms, 160 k-points): 42 s on 4 vCPUs (Intel Xeon).", "r²SCAN+rVV10 single point (8 atoms, 160 k-points): 36 s on 4 vCPUs (Intel Xeon).", "Together these used 5.2 vCPU-minutes."]}}